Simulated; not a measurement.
{"formula": "Mn3Al", "space_group": "I4/mmm", "property": "Bader charges", "method": {"name": "r²SCAN, with Bader's analysis of the density", "program": "our DFT code", "known_error": "In our tests on over 100 crystals, our DFT code's and VASP's mean charges of an element differed by 0.01 e in the median, and by about 0.3 e at most, in perchlorates, where our DFT code's match a calculation with all the electrons."}, "notes": ["Sites are numbered by element in the order of the structure's list, and are given only where an element's atoms differ by 0.05 e or more.", "A Bader charge is not an oxidation state: in a salt it's usually smaller, and in an alloy it also counts how the atoms share the space.", "Our own script averages the atoms' charges, and gives any maximum of the density on a bond between two like atoms of a non-metal or metalloid to those atoms.", "Electrons between the atoms, as in an electride, count as an atom's unless the density has a maximum there.", "The remaining notes are on the crystal's structure and ground state.", "r²SCAN can give a metal moments that are too large, or that the real one lacks, and can choose the wrong order.", "r²SCAN's large moments on Mn made several metals' volumes over 5% too large in our tests."], "caution": "The crystal's structure or ground state is in some doubt; see the notes after the results.", "values": {"mean_charges_e": {"Mn": -0.22, "Al": 0.67}, "charges_of_unlike_sites_e": {"Mn1": -0.03, "Mn2": -0.32}, "mean_basin_volumes_Å3": {"Mn": 14.2, "Al": 11.0}}, "structure": {"cell": {"a": 3.84, "c": 7.268}, "sites": [["Mn", "2a", 0, 0, 0], ["Mn", "4d", 0, 0.5, 0.25], ["Al", "2b", 0, 0, 0.5]], "relaxed_in": "r²SCAN", "starting_structure": "a calculated one from the Alexandria database"}, "ground_state": {"method": "r²SCAN", "program": "our DFT code", "energy_above_hull_meV_per_atom": 0, "magnetic_order": "ferrimagnetic"}, "notes_on_the_results": {"notes": ["The remaining notes are on the crystal's structure and ground state.", "The crystal's relaxation moved far from the starting structure.", "The crystal's relaxation began in space group Immm with 4 atoms in the primitive cell, and ended within 0.03 Å of the higher symmetry of space group I4/mmm."]}, "run_times": {"this_property": ["Our DFT code, r²SCAN single point with Bader charges (4 atoms, 3,888 k-points, spin-polarised): 58 s on 4 vCPUs (AMD EPYC)."]}}